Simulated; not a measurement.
{"formula": "Pa2N2Po", "space_group": "I4/mmm", "property": "plasma frequency and Fermi velocity", "method": {"name": "r²SCAN", "program": "The DFT code and BoltzTraP2 26.3.1", "known_error": "In our tests on 28 metals, its plasma frequencies missed the measured ones by 13% in the median and were mostly too high, most of all in the magnets Fe and FeSn, at 1.7 and 2.6 times the measured."}, "notes": ["BoltzTraP2 interpolated the bands from 210 irreducible k-points. The sums over the Fermi surface are at 300 K, without spin–orbit coupling. The plasma frequency is Drude's, unscreened. All electrons are taken to have one mean free path λ, which isn't calculated. Correlations that make electrons heavier are left out.", "In reality an actinide's 5f bands are much changed by spin–orbit coupling and by correlation, which are left out, so these figures are only a rough guide wherever those bands reach the Fermi level.", "These are the figures of the magnetic order that is given, and can change much with that order.", "The remaining notes are on the crystal's structure and ground state.", "Nearly all the compounds of Po from which the hull is built are copies of like elements' compounds, so a missing competing phase is likelier than usual.", "Few compounds of Pa have been made, so a missing competing phase is likelier than usual.", "A partly filled 5f shell has several states in r²SCAN, and a calculation can end in one that is up to 0.1 eV per atom above the lowest, with another gap and another ranking of the magnetic orders. In our tests, r²SCAN's volumes for metals with moments on uranium, plutonium or americium ran from 6% too small to 15% too large.", "The ground state's moments on protactinium are the spins alone, without the orbital moments that spin–orbit coupling brings. The real moments on protactinium, and their order, may be quite different, and in many such metals they vanish.", "DFT can miss strong correlation in the 5f bands of protactinium, so the real states at the Fermi level may be quite different.", "r²SCAN can give a metal moments that are too large, or that the real one lacks, and can choose the wrong order."], "caution": "The crystal's structure or ground state is in some doubt; see the notes after the results.", "structure": {"cell": {"a": 3.984, "c": 12.865}, "sites": [["Pa", "4e", 0, 0, 0.34], ["N", "4d", 0, 0.5, 0.25], ["Po", "2a", 0, 0, 0]], "relaxed_in": "r²SCAN", "starting_structure": "a calculated one, made by putting other elements into a structure from the Materials Project or the Crystallography Open Database, with its cell estimated from like compounds, by learned potentials and a fit to DFT's volumes"}, "values": {"plasma_frequency_eV": 1.26, "rms_fermi_velocity_1e5_m_per_s": 1.22, "resistivity_times_mean_free_path_1e-16_ohm_m2": 41.9, "lowest_plasma_frequency_eV": 1.2, "highest_plasma_frequency_eV": 1.28, "resistivity_times_mean_free_path_along_best_axis_1e-16_ohm_m2": 41.1, "resistivity_times_mean_free_path_along_worst_axis_1e-16_ohm_m2": 43.6, "spin_polarisation_of_current_percent": 100}, "ground_state": {"method": "r²SCAN", "program": "dft", "energy_above_hull_meV_per_atom": 0, "magnetic_order": "ferromagnetic", "kind_of_order_is_decided_in_this_method": false}, "notes_on_the_results": {"notes": ["The plasma frequency is 1.28 eV in the ab plane and 1.20 along c, with a root mean square of 1.26.", "The resistivity times λ is 41.1 × 10⁻¹⁶ Ω m² in the ab plane and 43.6 along c, with a harmonic mean of 41.9.", "The mean plasma frequency is 1.26 eV for the majority spin and 0.01 eV for the minority spin, which add in squares. In these sums the two spins have 0.83 and 0.00 states per eV and atom. With one relaxation time, the current's spin polarisation is 100%, in favour of the majority spin.", "The remaining notes are on the crystal's structure and ground state.", "The magnetic order is undecided, since the lowest states are too close to rank with confidence.", "Spin–orbit coupling takes the ground state's density of states at the Fermi level from 0.83 to 1.10 per eV per atom. So large a change may come from a sharp peak, and is then unreliable."]}, "run_times": {"this_property": ["r²SCAN single point with band energies (5 atoms, 972 k-points, bands at 87 k-points, spin-polarised): 35 s on 4 vCPUs (AMD EPYC).", "r²SCAN single point with band energies, 2 runs (5 atoms, 972 k-points, spin-polarised): 43 s (bands at 210 k-points) and 88 s (bands at 320 k-points) on 16 vCPUs (Intel Xeon).", "BoltzTraP2, band interpolation and Boltzmann transport, 2 runs (5 atoms, 6 bands): 4 s (87 irreducible k-points) and 4 s (210 irreducible k-points) on 4 vCPUs (Intel Xeon).", "Together these used 38 vCPU-minutes."]}}